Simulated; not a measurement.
{"formula": "Ba3Mn2PuO9", "space_group": "P-3m1", "property": "orbital make-up of the electronic states", "method": {"name": "r²SCAN+U (U = 1.7 eV on Mn and 1 eV on Pu), with Löwdin's projections of the states", "program": "dft", "known_error": "We haven't tested it with a U on an f shell, and without a U another choice of orbitals often changes a share by 10 to 60% of itself, and typically moves a centre by 0.1 eV, or by 0.3 for an early metal's d and 0.7 for a metal's p."}, "notes": ["The DFT code projects the states on free atoms' orbitals, made orthogonal by Löwdin's method, and our own script averages over energy, so counts and shares are approximate.", "A shell's centre is the mean energy of the middle 80% of its filled states, over all its element's atoms, and its marks are the means around their 10% and 90% points. Its count includes its share of the bonds, so a formally empty shell has one too.", "What a shell has below the lowest energy that is counted, as in the 2s bands of N, O and F, is left out, so its count can be short.", "Energies are from the Fermi level, and states are counted down to −12 eV, or −17 for Ba 5p. A shell may have gaps between its marks, so its centre is a mean and needn't be a level. Weight in a distant band can pull a mark far out, and the centre too.", "The U lowers the filled states of the shell that it acts on and raises the empty ones, so these figures depend on its size.", "In reality the 5f states of Pu are much changed by spin–orbit coupling and by correlation, which are left out, so their figures are only a rough guide.", "Densities of states are of both spins, and are converged to about 5%, except beside narrow peaks and in dips. Those at the Fermi level are averaged over about 0.1 eV, so beside a steep edge they take in its tail.", "The rest of the states lies in shells that aren't named, such as most elements' outer s, or in no orbital, as between the atoms. Most metals' empty p shells aren't projected on, so their neighbours' counts and shares take in part of that weight.", "The empty d shell of Ba is projected on for the shares, and not for the counts.", "The d shells of Ba and Pu are wide enough to take in part of the neighbours' states, so their weight in the filled states and at the Fermi level can be too high.", "These states are calculated without spin–orbit coupling, which would split Ba 5p.", "The remaining notes are on the crystal's structure and ground state.", "r²SCAN+U can choose the wrong magnetic order, or give one to a crystal that really has none."], "caution": "The crystal's structure or ground state is in some doubt; see the notes after the results.", "structure": {"cell": {"a": 5.746, "c": 7.118}, "sites": [["Ba", "1a", 0, 0, 0], ["Ba", "2d", "1/3", "2/3", 0.3101], ["Mn", "2d", "1/3", "2/3", 0.8409], ["Pu", "1b", 0, 0, 0.5], ["O", "3e", 0.5, 0, 0], ["O", "6i", 0.1748, 0.8252, 0.6808]], "relaxed_in": "r²SCAN+U (U = 1.7 eV on Mn and 1 eV on Pu)", "starting_structure": "a calculated one from the Alexandria database"}, "values": {"filled_shells": {"Ba 5p": {"electrons_per_atom": 5.9, "centre_eV": -11.13, "lower_mark_eV": -11.5, "upper_mark_eV": -9.5}, "Mn 3d": {"electrons_per_atom": 4.8, "centre_eV": -4.31, "lower_mark_eV": -5.5, "upper_mark_eV": -1.5}, "Pu 6d": {"electrons_per_atom": 1.7, "centre_eV": -4.12, "lower_mark_eV": -9.3, "upper_mark_eV": -2.6}, "Pu 5f": {"electrons_per_atom": 4.8, "centre_eV": -2.18, "lower_mark_eV": -4.0, "upper_mark_eV": -0.6}, "O 2p": {"electrons_per_atom": 5.0, "centre_eV": -2.85, "lower_mark_eV": -5.1, "upper_mark_eV": -1.1}}, "states_at_the_fermi_level_per_eV_per_atom": 0.027, "mean_states_per_eV_per_atom_in_ranges_from_the_fermi_level": {"−1.5 to 0 eV": 0.52, "−0.3 to 0 eV": 0.082, "0 to 0.3 eV": 0.053, "0 to 1.5 eV": 0.18}, "shares_at_the_fermi_level_percent": {"O 2p": 40, "Mn 3d": 27, "Pu 5f": 24, "Pu 6d": 2, "the rest": 6}, "states_at_the_fermi_level_per_eV_per_atom_of_its_element": {"Ba 5d": 0.001, "Mn 3d": 0.055, "Pu 6d": 0.006, "Pu 5f": 0.097, "O 2p": 0.018}}, "ground_state": {"method": "r²SCAN+U", "program": "dft", "energy_above_hull_meV_per_atom": 72, "magnetic_order": "ferromagnetic", "kind_of_order_is_decided_in_this_method": false}, "notes_on_the_results": {"notes": ["Within 1.5 eV of the Fermi level the density of states, per eV and atom and averaged over about 0.1 eV, is highest (1.03) at the lower end of that range. Within 1.5 eV of the Fermi level it is lowest (0.012) at +0.05 eV.", "The remaining notes are on the crystal's structure and ground state.", "The ground state's moments on plutonium are the spins alone, without the orbital moments that spin–orbit coupling brings. The real moments on plutonium, and their order, may be quite different, or they may vanish.", "The magnetic order is undecided, since the lowest states are too close to rank with confidence.", "The Mn ions lie on a symmetry axis and, by a rough count from the net moment, may have their d level partly filled, and no run started from a Jahn–Teller distortion that alternates from ion to ion. So r²SCAN+U could have missed a gap that needs such a distortion, or an order of the orbitals or charges.", "The electrons with a U may settle in several states, and this is the lowest that a search found in this cell.", "The crystal comes out as a metal with its U, which suits insulators: a U favours moments, and an order of charges or orbitals that would open a gap can be missed."]}, "run_times": {"this_property": ["r²SCAN+U single point with density of states, 2 runs (15 atoms, 245 k-points, 1,521-point k-mesh for the density of states, spin-polarised): 75 to 87 s each on 16 vCPUs (Intel Xeon).", "Of these, the runs added for the analysis of the shells (methods run: r²SCAN+U) used 20 vCPU-minutes.", "Of these, the runs added for the analysis of the Fermi level (methods run: r²SCAN+U) used 23 vCPU-minutes.", "A calculation may also rest on runs that weren't added for it."]}}